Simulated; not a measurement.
{"formula": "As4Se2S3", "space_group": "C2/c", "property": "refractive index and optical absorption", "method": {"name": "r²SCAN+rVV10 by independent particles, moved to HSE06's gap, without excitons, local fields, phonons or spin–orbit coupling", "program": "dft", "known_error": "In our tests on 54 crystals with direct gaps over 1.2 eV, it missed the refractive index measured below the gap by 3% on average, while Abbe numbers were about a quarter too high, and absorption near the edge was often only half the measured."}, "notes": ["Local fields would lower the index and the absorption most for light polarised perpendicular to its layers. In our tests on four layered semiconductors, that index less the one within the layers was 0.2 to 0.6 too high, so a large birefringence may be half the real one, and a small one many times too small or of the wrong sign.", "The onsets share the error of HSE06's gap. In our tests on 150 semiconductors to which it gave 1 to 4 eV, HSE06 missed the measured gap by 0.3 eV on average, and was up to about 1 eV too narrow in ionic ones.", "Coordinates of k are in the reciprocal axes of the conventional cell."], "caution": "Some of these results are doubtful; see the notes after them.", "values": {"refractive_index_at_long_wavelengths": 2.97, "electronic_permittivity": 8.86, "refractive_index_at_589_nm": 3.62, "refractive_index_at_589_nm_by_polarisation": {"nearly perpendicular to the ab plane": 3.09, "along b": 3.3, "at 8° from a": 4.46}, "birefringence_at_long_wavelengths": 0.575, "birefringence_at_589_nm": 1.368, "abbe_number": null, "onset_of_direct_absorption_at_1_per_μm_eV": 1.74, "onset_above_band_gap_eV": 0.36, "onset_of_direct_absorption_at_10_per_μm_eV": 2.22, "direct_absorption_at_589_nm_per_μm": 5.8, "efficiency_of_an_ideal_solar_cell_0.5_μm_thick_by_direct_absorption_percent": 21.8}, "structure": {"cell": {"a": 9.996, "b": 11.161, "c": 8.758, "beta": 109.2}, "sites": [["As", "8f", 0.1029, 0.0693, 0.1504], ["As", "8f", 0.1064, 0.4435, 0.4834], ["Se", "8f", 0.1782, 0.3725, 0.9019], ["S", "4e", 0, 0.3389, 0.25], ["S", "8f", 0.0788, 0.1266, 0.5742]], "relaxed_in": "r²SCAN+rVV10", "starting_structure": "a calculated one from the Alexandria database"}, "ground_state": {"method": "r²SCAN+rVV10", "program": "dft", "energy_above_hull_meV_per_atom": 93, "magnetic_order": "none"}, "notes_on_the_results": {"notes": ["Every transition is moved up by 0.53 eV, which makes the least direct gap 1.56 eV, as in HSE06. The band gap in HSE06 is 1.37 eV, and without phonons nothing is absorbed between the two.", "The transition across r²SCAN+rVV10's least direct gap, at the zone-boundary point k = (0, 1, 0), is weak: its Kane energy 2|p|²/m is 0.07 eV, as a mean over polarisations. The first transition at that point whose mean Kane energy is 1 eV or more lies 0.54 eV higher.", "Some polarisation reaches 1 per μm at 1.68 eV, and at 2.01 eV all of them do, a spread of 0.34 eV. The first polarisation lies at 18° from a and the last at 38° from c, 89° apart.", "Up to 9 eV, the mean ε₂, smoothed, has a peak of 9.3 at 4.9 eV.", "Light of 589 nm lies above the direct gap, so the index there is the real part of a complex one, which we haven't tested and which can change fast with the wavelength. The mean index rises by 0.2950 from 656 to 486 nm, for an Abbe number of 8.9, which doesn't count, since the crystal absorbs at or near those wavelengths.", "The mean indices, the absorption, its onsets and the efficiency are from n and k averaged over the three principal polarisations, whose permittivities are the eigenvalues of the complex tensor. The electronic permittivity is the mean of those eigenvalues in the static limit, and so needn't be the mean index squared. At 589 nm the three polarisations have indices of 3.10, 3.30 and 4.45, and coefficients 4πk/λ of 2.1, 3.0 and 12 per μm. The onsets that are given for single polarisations are for linear ones, which needn't be these. Where the polarisations differ much, a real film or powder can be far from their mean, depending on its grains' size and orientation.", "Sunlight (AM1.5G) offers 34.0 mA/cm² above the band gap of 1.37 eV, of which a film 500 nm thick on a mirror, with no reflection at its front, absorbs 22.2 by direct transitions. With only the radiative loss of a perfect absorber with that gap, a film's efficiency would be 21.8%.", "The remaining notes are on the crystal's structure and ground state.", "At its size, the gap in r²SCAN+rVV10 is typically 20 to 40% too narrow, by our tests, and can be under half the real one."]}, "run_times": {"this_property": ["HSE06 single point with band energies (18 atoms, 45 k-points, bands at 9 k-points): 34 s on 32 vCPUs (AMD EPYC).", "r²SCAN+rVV10 single point with independent-particle optics, 2 runs (18 atoms, 96 k-points): 22 s (1 k-point for the optics, 28 empty bands) and 7.8 min (84 empty bands) on 16 vCPUs (AMD EPYC).", "Together these used 2.5 vCPU-hours."]}}